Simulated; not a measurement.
{"formula": "PbO2", "space_group": "C2/m", "property": "spin–orbit splittings at the band edges", "method": {"name": "r²SCAN with spin–orbit coupling", "program": "dft", "known_error": "In our tests on 11 semiconductors with no atom heavier than tellurium, r²SCAN's split-off energies were typically 5% under the measured ones (in Carrier and Wei, arXiv:cond-mat/0403409), while its gaps are usually too narrow, and its spin splittings have had only one test against measurement (Sakano et al., arXiv:1205.3005)."}, "notes": ["The bands, and so the gap, were made self-consistent with spin–orbit coupling, with no atom moved.", "The crystal has an inversion, which with time reversal keeps every level twofold, so no band's spins are split.", "Coordinates of k are in the reciprocal axes of the conventional cell."], "caution": "The crystal's structure or ground state is in some doubt; see the notes after the results.", "structure": {"cell": {"a": 15.581, "b": 3.396, "c": 5.018, "beta": 95.19}, "sites": [["Pb", "2a", 0, 0, 0], ["Pb", "4i", 0.3413, 0, 0.4544], ["O", "4i", 0.0903, 0, 0.351], ["O", "4i", 0.2335, 0, 0.7183], ["O", "4i", 0.4302, 0, 0.149]], "relaxed_in": "r²SCAN", "starting_structure": "a calculated one from the Open Quantum Materials Database"}, "values": {"r²SCAN_gap_without_the_coupling_eV": 0.07, "r²SCAN_gap_with_the_coupling_eV": 0.09, "valence_top_at": "zone-boundary point k = (1, 0, 0)", "conduction_bottom_at": "Γ", "valence_spin_splitting_meV": 0, "valence_spin_splitting_coefficient_α_eV_Å": 0, "conduction_spin_splitting_meV": 0, "conduction_spin_splitting_coefficient_α_eV_Å": 0}, "measured": ["Measured on PbO2 (β, P42/mnm): optical gap 1.7 eV."], "ground_state": {"method": "r²SCAN", "program": "dft", "energy_above_hull_meV_per_atom": 45, "magnetic_order": "none"}, "notes_on_the_results": {"notes": ["Without the coupling, neither edge is a threefold level that lies clear of the other bands, so no split-off energy is given.", "The remaining notes are on the crystal's structure and ground state.", "The crystal's relaxation moved far from the starting structure.", "The crystal lies 45 meV per atom above another structure of this formula, a measured one (COD 9014175) in space group P4_2/mnm.", "In r²SCAN, a gap as narrow as this crystal's is often half the real one, or less."]}, "run_times": {"this_property": ["r²SCAN+SOC single point with band energies (9 atoms, 240 k-points, with a search for the band edges over many further k-points): 8 s on 16 vCPUs (AMD EPYC)."]}}